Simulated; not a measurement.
{"formula": "Y4Bi2N", "space_group": "I4/mmm", "property": "relaxed structure and formation energy", "method": {"name": "r²SCAN+rVV10", "program": "dft", "known_error": "On compounds with a large volume per atom in our tests, it missed measured formation enthalpies by 0.06 eV per atom and volumes by 1.7% on average. Its competing phases and elements may have used any of our builds. Put on one zero, their energies agreed within 0.13 meV per atom in nine of ten, but about one magnetic run in fifty ended in another state."}, "notes": ["A learned potential took the relaxation's first steps, and DFT finished it. No distortion of lower symmetry was looked for, except any that an order of spins or orbitals brings, so the crystal may be unstable against one.", "The values with spin–orbit coupling rest on a further run, with no atom moved and the spins started along c. All the others leave it out. In our tests on four compounds of Pb, formation energies lay 0.12 eV per atom below measured enthalpies on average without the coupling, and 0.03 below with it.", "The hull is built from a list of measured and predicted phases of these elements, in the same method. Most of those were relaxed by a learned potential and then loosely by DFT, which in a few left the potential's cell as it was.", "In our tests the cohesive energies of 22 transition metals missed by 0.4 eV per atom on average, and a compound carries its elements' errors in proportion.", "Without spin–orbit coupling, which lowers free atoms of Tl, Pb, Bi and Po, the cohesive energy is too high.", "The states at the Fermi level are averaged over about 0.1 eV.", "A label such as Y1 counts that element's sites, in the structure's order.", "Our list of phases has no other structure of this formula, so none was compared."], "caution": "Some of these results are doubtful; see the notes after them.", "structure": {"cell": {"a": 4.664, "c": 16.217}, "sites": [["Y", "4c", 0, 0.5, 0], ["Y", "4e", 0, 0, 0.1603], ["Bi", "4e", 0, 0, 0.3554], ["N", "2a", 0, 0, 0]], "relaxed_in": "r²SCAN+rVV10", "before_relaxation": {"source": "a calculated one from the Alexandria database", "space_group": "I4/mmm", "cell": {"a": 4.701, "c": 16.37}, "sites": [["Y", "4c", 0, 0.5, 0], ["Y", "4e", 0, 0, 0.1598], ["Bi", "4e", 0, 0, 0.355], ["N", "2a", 0, 0, 0]]}}, "values": {"formation_energy_eV_per_atom": -1.15, "energy_above_hull_meV_per_atom": 103, "cohesive_energy_eV_per_atom": 5.04, "band_gap_eV": 0.0, "states_at_fermi_level_per_eV_per_atom": 0.71, "unenhanced_sommerfeld_coefficient_mJ_per_K2_per_mol_of_atoms": 1.67, "density_g_per_cm3": 7.41, "volume_Å3_per_atom": 25.2, "magnetic_order": "ferromagnetic", "kind_of_order_is_decided_in_this_method": false, "net_moment_μB_per_formula_unit": 1.46, "formation_energy_with_spin_orbit_eV_per_atom": -1.125, "band_gap_with_spin_orbit_eV": 0.0, "states_at_fermi_level_with_spin_orbit_per_eV_per_atom": 0.7, "dimensions_of_bonding": 3, "is_polar": false, "nearest_neighbours_Å": {"Y–N": 2.33, "Y–Bi": 3.16}, "neighbours": {"Y1": "2 N at 2.33 Å (180° apart), 8 Y (4 at 3.30 and 4 at 3.49 Å) and 4 Bi at 3.31 Å", "Y2": "1 N at 2.60 Å, 5 Bi (1 at 3.16 and 4 at 3.31 Å) and 4 Y at 3.49 Å", "Bi": "9 Y (1 at 3.16 and 8 at 3.31 Å)", "N": "6 Y (4 at 2.33 and 2 at 2.60 Å) [NY₆ octahedron, uneven bonds]"}, "lowest_mixture_of_other_formulas": [{"formula": "Y5Bi3", "space_group": "Pnma", "share_of_atoms": 0.571, "formation_energy_eV_per_atom": -0.889, "structure_is_from": "the Materials Project"}, {"formula": "YN", "space_group": "Fm-3m", "share_of_atoms": 0.286, "formation_energy_eV_per_atom": -2.035, "structure_is_from": "the Materials Project"}, {"formula": "YBi", "space_group": "Fm-3m", "share_of_atoms": 0.143, "formation_energy_eV_per_atom": -1.141, "structure_is_from": "the Materials Project"}], "energy_above_that_mixture_meV_per_atom": 103}, "notes_on_the_results": {"notes": ["The formation energy is relative to hcp Y (ferromagnetic in r²SCAN+rVV10, unlike the real metal; the moments lower that metal by about 40 meV per Y atom), rhombohedral Bi and N₂ molecules.", "The magnetic order is undecided, since the lowest states are too close to rank with confidence. DFT often gives a metal weak moments that the real one lacks, so this one's may not be real."]}, "run_times": {"relaxation_and_ground_state": ["The learned potential PET-MAD, first guess at the structure, which DFT may not use (7 atoms): 13 s on 4 vCPUs (AMD EPYC).", "r²SCAN+rVV10 single point, 9 runs (7 atoms): from 7 s (243 k-points, light settings) to 47 s (243 k-points, spin-polarised, light settings) on 4 vCPUs (AMD EPYC), summing to 2.3 min.", "r²SCAN+rVV10 single point, 4 runs (spin-polarised): from 7 s to 16 s (both of those: 14 atoms, 128 k-points, light settings) on 16 vCPUs, summing to 46 s.", "r²SCAN+rVV10 relaxation, 3 runs (7 atoms): from 6 s (243 k-points, 6 steps) to 32 s (243 k-points, spin-polarised, 6 steps) on 16 vCPUs (AMD EPYC), summing to 52 s.", "r²SCAN+rVV10 single point with band energies (7 atoms, 512 k-points, bands at 128 k-points, spin-polarised): 17 s on 16 vCPUs (AMD EPYC).", "r²SCAN+rVV10 single point with density of states (7 atoms, 147 k-points, 1,176-point k-mesh for the density of states, spin-polarised): 13 s on 16 vCPUs (AMD EPYC).", "r²SCAN+rVV10+SOC single point with density of states (7 atoms, 147 k-points, 1,176-point k-mesh for the density of states): 24 s on 16 vCPUs (AMD EPYC).", "Together these used 51 vCPU-minutes."]}}